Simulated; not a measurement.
{"material": "amorphous W₅₉Mo₃₁B₁₀", "nominal_atomic_percent": {"B": 10.0, "Mo": 31.0, "W": 59.0}, "how_its_cells_were_made": "The learned potential PET-MAD-S 1.6 cooled 6 melts of about 100 atoms (starting temperature 4500 K) at 120 K/ps, with its pressure corrected to DFT's, to 45% of their starting temperature, and then to 300 K in a few ps. VASP, in r²SCAN at one k-point, without spin, then relaxed each glass's atoms and volume at 0 K. So fast a quench leaves more disorder than a real glass has, and the composition may really crystallise or unmix.", "cell": "Number 3 of 6. One cell's values scatter about the glass's.", "atoms_in_the_cell": {"B": 10, "Mo": 31, "W": 59}, "structure": {"method": "A learned potential's quench, relaxed in r²SCAN by VASP.", "cubic_cell_side_angstrom": 11.54, "positions_angstrom": {"B": [[6.54, 8.42, 0.66], [0.26, 2.86, 10.45], [1.82, 7.01, 4.66], [8.92, 5.7, 9.14], [3.49, 11.18, 4.08], [1.5, 11.11, 9.47], [7.76, 3.47, 8.19], [4.06, 3.45, 5.62], [5.87, 2.33, 1.6], [3.78, 4.36, 4.09]], "Mo": [[5.76, 7.96, 9.85], [7.97, 9.5, 5.36], [8.06, 1.72, 2.32], [0.49, 7.56, 0.05], [5.45, 10.21, 4.87], [6.01, 5.66, 3.41], [9.93, 2.74, 0.23], [2.47, 5.23, 6.12], [9.3, 10.23, 8.43], [7.36, 4.22, 1.62], [11.06, 5.95, 7.95], [2.68, 9.07, 3.89], [4.3, 7.55, 5.34], [5.37, 8.54, 2.86], [11.36, 5.06, 10.52], [4.08, 1.22, 5.4], [1.33, 4.6, 3.56], [0.36, 1.31, 2.44], [9.97, 3.43, 8.82], [11.2, 1.03, 9.28], [10.8, 4.01, 5.85], [7.98, 3.94, 10.49], [7.46, 0.74, 4.61], [11.31, 1.47, 6.77], [7.65, 7.25, 2.26], [0.37, 9.05, 4.9], [2.27, 5.73, 0.62], [7.35, 10.2, 2.17], [9.93, 10.98, 5.91], [9.59, 0.1, 0.8], [5.43, 3.14, 11.06]], "W": [[3.21, 7.72, 10.49], [10.96, 10.22, 10.61], [3.94, 0.72, 9.99], [0.39, 9.89, 1.99], [5.39, 5.16, 5.9], [10.23, 3.87, 2.72], [4.96, 9.97, 0.25], [5.33, 0.33, 2.77], [2.86, 2.17, 3.21], [6.25, 10.58, 9.41], [3.91, 3.31, 8.04], [4.19, 6.66, 7.9], [2.84, 8.31, 1.47], [6.44, 5.21, 8.55], [7.88, 7.83, 8.27], [5.1, 6.74, 0.93], [8.53, 5.1, 6.83], [8.66, 0.73, 9.94], [8.0, 9.58, 10.94], [6.62, 0.68, 0.13], [2.75, 11.05, 2.07], [1.06, 3.5, 1.08], [9.76, 11.01, 3.33], [10.14, 8.26, 6.82], [9.62, 8.36, 3.77], [3.7, 1.55, 0.82], [1.83, 2.75, 5.59], [9.75, 5.86, 1.05], [7.1, 7.14, 5.59], [4.43, 5.32, 10.31], [2.54, 3.24, 10.39], [3.39, 9.71, 8.82], [1.97, 5.79, 9.12], [8.8, 2.02, 6.86], [2.13, 10.05, 11.25], [9.89, 7.64, 9.96], [7.72, 6.61, 11.06], [0.42, 7.09, 2.69], [5.56, 9.01, 7.21], [0.99, 3.56, 8.16], [8.99, 5.82, 4.05], [6.43, 1.92, 9.04], [2.28, 1.03, 7.84], [9.73, 8.73, 1.15], [4.81, 0.32, 7.52], [7.32, 11.37, 7.11], [3.04, 10.22, 6.18], [4.07, 4.19, 1.71], [1.81, 7.82, 6.82], [0.98, 0.89, 11.5], [11.3, 6.42, 5.3], [0.75, 8.52, 9.16], [6.28, 2.77, 6.55], [0.62, 10.43, 7.46], [10.27, 1.84, 4.39], [8.04, 3.51, 4.53], [3.32, 6.38, 3.16], [5.56, 2.91, 3.74], [1.25, 0.11, 4.67]]}}, "density": {"method": "The volume that VASP's r²SCAN gave after the learned potential's quench.", "known_error": "Against 31 measured amorphous metals it was 3% high on average, and its root-mean-square error in a change was 9%.", "g_per_cm3": 15.1}, "resistivity": {"method": "Calculated by the Kubo–Greenwood formula, in r²SCAN without spin, by our plane-wave PAW DFT code, at 500 eV on a shifted 3×3×3 mesh. The formula's delta function is broadened to a half-width of 0.1 eV at 1/e of its height. The conductivity is averaged over the axes. The structure is VASP's relaxed one, with no thermal motion, so the temperature enters only by the Fermi function. Spin–orbit coupling, localisation beyond the cell, and a real sample's impurities, voids and surfaces are left out.", "known_error": "It narrowly missed our bar on 93 measured amorphous metals with under 40% of Mn, Fe and Co. It was about 10% low on average, and the root-mean-square error of the logarithm was 26% (32% among films), against 53% for one constant. By a split made afterwards, the 71 that are based on transition metals give 21% against 28%, with 83% of clearly different pairs in the right order, where our bar is 85%. All ten that measure over 300 µΩ cm came out at 0.4 to 0.7 of that. Only one of the 93 held nitrogen, and none was a boride or phosphide of an early transition metal.", "cautions": ["Some of these results are doubtful; see the notes after them."], "at_300_k_microohm_cm": 139.0, "at_other_broadenings_microohm_cm": {"0.05 eV": 152.0, "0.2 eV": 133.0, "0.4 eV": 128.0}, "notes_on_the_results": {"cautions": ["In this cell, the program found no broadening at which the conductivity is level at 300 K.", "Among the checked alloys that were calculated at 100 to 200 µΩ cm, one constant did as well as this method (22%), so a small difference from another such alloy may not be real."]}}, "density_of_states": {"method": "Our sums over the same levels, in r²SCAN without spin, by our plane-wave PAW DFT code, each broadened by exp(−x²/s²) with s = 0.15 eV, and counting both spins.", "known_error": "It wasn't checked against measurements. A measured Sommerfeld coefficient is larger than the bare one, by the electrons' coupling to vibrations and spins.", "at_the_fermi_level_per_ev_and_atom": 0.64}, "run_times": ["r²SCAN ground state and Kubo–Greenwood sums in our DFT code (100 atoms): 245 s on 16 vCPUs (AMD EPYC)."]}